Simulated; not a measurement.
{"title": "The residual resistivity of TiSi2 (C54) with Pd on sites of Ti, 11.9 for each 100 of all its sites, which is 36% of its Ti sites", "composition, at.%": {"Ti": 21.4, "Si": 66.7, "Pd": 11.9}, "the perfect crystal": "TiSi2 (C54), Fddd (70)", "series": ["The residual resistivity of TiSi2 (C54) with Pd on sites of Ti", "The residual resistivity of TiSi2 (C54) with defects, about 12 for each 100 of all the crystal's sites", "The residual resistivity of silicides with Pd on sites of the other element, about 12 for each 100 of all the crystal's sites"], "method": "The Kubo–Greenwood formula, summed by our own script on the levels and velocities of plane-wave PAW DFT in VASP 6.6.1, in r²SCAN, PBEsol and LDA, all on structures that PBEsol relaxed at 400 eV on 2×2×2 k-points. Each method has one self-consistent run on each cell, on 8 other inequivalent k-points, at 400 eV, with a Gaussian smearing of 0.1 eV and the PBE PAW datasets Si, Ti_pv and Pd. These cells have no spin, since PBEsol, begun with parallel moments, had kept none over 0.15 μB by the end of its relaxation, though its iterations can lose weak ones. A periodic cell conducts perfectly by itself, so each one's conductivity, as a mean over directions, was summed with an added scattering rate η of 0.1 to 0.5 eV (a Lorentzian's half width), and fitted to 1/(ρ + aη) + cη. The result is the cells' mean ρ, and the extrapolation is our own. The atoms are at rest, so it leaves out phonons, as well as grain boundaries, surfaces, spin–orbit coupling and localisation beyond the cell.", "structures found by": "Three supercells of different shapes each had 70 Ti and 140 Si sites. In each, 25 random Ti atoms were replaced by Pd. Each cell was shaken and relaxed on the learned potential PET-MAD, and PBEsol then relaxed its atoms and its cell. The disorder is frozen in, and wasn't annealed. We didn't calculate whether the crystal would hold so much, or would hold it in this form, so a real film may instead have other defects, clusters or a second phase.", "our tests": "We compared about 680 of our results with about 3 defects for each 100 sites, in PBEsol, with the dilute limit by another method and program, which they needn't match exactly. In hosts with ample carriers, about 530 defects with no spin gave a median of 0.99 times that limit, with four fifths between 0.78 and 1.22 times, and all between 0.3 and 2.5. Another 70 weak scatterers, whose limit is under 5 µΩ·cm, gave 0.8 to 2.3 times, and 34 that were run with spin 0.2 to 1.9. In semimetals and other hosts with few carriers, 46 gave 0.1 to 3.3 times. That leaves out the cases that we call unresolved and ten whose guests lay in another place, and no larger amount was compared. The functionals share these errors, so their spread is no bound on them.", "lab check": "This method narrowly passed its lab check on crystals. r²SCAN (or PBEsol, for three with moments) was off by a factor of 1.32 on average, where our limit for passing is 1.35, against the measured residual resistivities of 21 crystals with 2 to 26% of vacancies or solutes. It gave 0.6 to 1.3 times the measured value, but 3.5 times for one nitride whose perfect crystal is unstable. It put in the right order all ten pairs that differ only in amount, and whose measured values differ by over 20%. None had interstitials or exchanged atoms, and none was of NiAl, TiN, Ru, Mo, Rh or Ir.", "results": {"r²SCAN": {"the residual resistivity, in µΩ·cm": 208, "the same from each cell alone, µΩ·cm": [223, 210, 192], "the same from η of 0.2 to 0.6 eV, µΩ·cm": 205, "the same for the perfect crystal, which should give zero, µΩ·cm": 1.1, "states at the Fermi level, per eV and atom": 0.33, "the perfect crystal's states there": 0.36}, "PBEsol": {"the residual resistivity, in µΩ·cm": 204, "the same from each cell alone, µΩ·cm": [217, 205, 190], "the same from η of 0.2 to 0.6 eV, µΩ·cm": 201, "the same for the perfect crystal, which should give zero, µΩ·cm": 1.4, "states at the Fermi level, per eV and atom": 0.36, "the perfect crystal's states there": 0.39}, "LDA": {"the residual resistivity, in µΩ·cm": 204, "the same from each cell alone, µΩ·cm": [217, 206, 190], "the same from η of 0.2 to 0.6 eV, µΩ·cm": 201, "the same for the perfect crystal, which should give zero, µΩ·cm": 1.4, "states at the Fermi level, per eV and atom": 0.37, "the perfect crystal's states there": 0.4}}, "the methods' range, as % of their mean": 2, "the resistivity over the number of defects for each 100 of all the sites, µΩ·cm": {"r²SCAN": 17, "PBEsol": 17, "LDA": 17}, "each element's rough share of the states at the Fermi level within the atoms' spheres, in r²SCAN, %": {"Ti": 55, "Si": 26, "Pd": 20}, "the relaxed cells, in PBEsol": {"density, g/cm³": 4.98, "the perfect crystal's density, g/cm³": 4.18, "swelling over the perfect crystal with as many sites, % by volume (unsure by 0.5 points or more)": 0.8, "the largest principal strain of any cell against the perfect crystal, at equal volumes, % (unsure by up to 2 points)": 2.3, "rms move of the atoms from their sites, Å": 0.16, "shortest and typical distance from an atom of the first element to the nearest of the second, Å": {"Pd–Pd": [2.85, 3.45], "Pd–Ti": [2.94, 3.07], "Pd–Si": [2.37, 2.48], "Ti–Ti": [3.11, 3.18], "Ti–Si": [2.47, 2.53], "Si–Si": [2.38, 2.48]}}, "the first cell": {"vectors, Å": [[-4.61, -12.27, 4.302], [4.701, 4.121, 13.096], [-11.667, 8.245, 4.333]], "atoms, Å": [["Si", -15.14, -3.34, 10.96], ["Si", -3.44, -8.95, 6.48], ["Si", -14.06, -2.47, 12.99], ["Si", -2.29, -5.36, 8.74], ["Si", -3.4, -3.33, 6.54], ["Si", -3.39, -0.57, 6.52], ["Si", -2.29, -2.72, 8.66], ["Si", -2.16, 2.7, 8.79], ["Si", -1.06, 0.8, 6.55], ["Si", -1.0, 3.35, 6.54], ["Si", 0.07, 1.17, 8.84], ["Si", -4.63, -5.26, 13.04], ["Si", -3.61, -7.39, 10.91], ["Si", -3.45, -4.76, 10.83], ["Si", -2.29, -6.86, 13.06], ["Si", -2.35, -1.36, 13.01], ["Si", -1.18, -3.39, 10.81], ["Si", -1.18, -0.66, 10.87], ["Si", 0.0, -2.84, 13.01], ["Si", 0.03, 2.88, 13.16], ["Si", 1.23, 0.78, 10.95], ["Si", 1.21, 3.3, 11.03], ["Si", 2.34, 1.45, 13.16], ["Si", -2.24, -5.52, 17.31], ["Si", -1.1, -7.44, 15.24], ["Si", -1.1, -4.79, 15.12], ["Si", -4.6, -10.99, 4.26], ["Si", -4.61, -5.36, 4.32], ["Si", 1.25, -3.35, 15.21], ["Si", 1.24, -0.73, 15.27], ["Si", -2.25, -6.79, 4.32], ["Si", -2.44, -1.39, 4.4], ["Si", -1.15, -3.29, 2.27], ["Si", -1.15, -0.75, 2.14], ["Si", -11.59, 5.46, 8.69], ["Si", -4.71, -9.17, 8.57], ["Si", -5.73, 0.85, 6.6], ["Si", -5.65, 3.52, 6.61], ["Si", -4.6, 1.29, 8.72], ["Si", -9.34, -5.43, 12.97], ["Si", -3.3, 4.72, 6.55], ["Si", -8.17, -4.71, 10.81], ["Si", -6.85, -6.74, 12.98], ["Si", -6.92, -1.34, 12.97], ["Si", -5.81, -3.19, 10.84], ["Si", -5.81, -0.66, 10.85], ["Si", -4.64, -2.75, 12.99], ["Si", -4.64, 2.83, 13.11], ["Si", -3.44, 0.76, 10.87], ["Si", -3.37, 3.32, 11.03], ["Si", -2.38, 1.38, 13.07], ["Si", -2.37, 6.81, 13.04], ["Si", -1.17, 4.91, 10.98], ["Si", -5.81, -4.83, 15.13], ["Si", 0.04, 5.33, 13.07], ["Si", -4.67, -1.34, 17.32], ["Si", -3.42, -3.29, 15.13], ["Si", -3.45, -0.71, 15.12], ["Si", -2.18, -2.6, 17.32], ["Si", -6.99, -1.16, 4.32], ["Si", -1.12, 0.69, 15.28], ["Si", -1.11, 3.21, 15.3], ["Si", -4.67, -2.77, 4.41], ["Si", -4.83, 2.69, 4.41], ["Si", -3.47, 0.72, 2.21], ["Si", -8.1, -8.82, 6.26], ["Si", -2.39, 1.4, 4.32], ["Si", -7.02, -5.23, 8.57], ["Si", -5.86, -7.58, 6.49], ["Si", -5.7, -5.11, 6.5], ["Si", -4.6, -6.67, 8.52], ["Si", -4.63, -1.25, 8.7], ["Si", -8.08, 5.11, 6.47], ["Si", -12.83, -4.5, 10.86], ["Si", -6.91, 5.63, 8.68], ["Si", -11.75, -1.22, 13.07], ["Si", -10.54, -3.29, 10.86], ["Si", -10.36, -0.59, 10.79], ["Si", -9.31, -2.76, 13.02], ["Si", -9.26, 3.02, 13.03], ["Si", -8.11, 0.83, 10.85], ["Si", -8.09, 3.33, 10.9], ["Si", -6.92, 1.44, 13.06], ["Si", -6.95, 6.83, 13.14], ["Si", -5.75, 4.82, 10.89], ["Si", -5.78, 7.47, 10.91], ["Si", -4.62, 5.4, 13.01], ["Si", -9.35, -1.35, 17.38], ["Si", -8.14, -3.3, 15.16], ["Si", -8.14, -0.62, 15.15], ["Si", -7.01, -2.77, 17.29], ["Si", -6.94, 2.94, 17.39], ["Si", -5.81, 0.75, 15.16], ["Si", -5.78, 3.27, 15.25], ["Si", -4.64, 1.5, 17.4], ["Si", -9.17, 2.71, 4.43], ["Si", -3.43, 4.71, 15.24], ["Si", -3.42, 7.59, 15.24], ["Si", -7.01, 1.4, 4.38], ["Si", -11.62, -5.35, 8.62], ["Si", -10.46, -7.35, 6.39], ["Si", -10.48, -4.79, 6.49], ["Si", -9.29, -6.88, 8.44], ["Si", -9.32, -1.23, 8.63], ["Si", -8.16, -3.39, 6.46], ["Si", -8.18, -0.7, 6.52], ["Si", -6.96, -2.73, 8.69], ["Si", -6.88, 2.99, 8.74], ["Si", -12.69, 0.86, 10.87], ["Si", -1.0, -4.66, 6.48], ["Si", -11.66, 1.46, 13.02], ["Si", 0.07, -1.28, 8.62], ["Si", -10.42, 4.9, 10.84], ["Si", -10.47, 7.58, 10.79], ["Si", -9.25, 5.52, 13.12], ["Si", 2.42, 2.7, 8.86], ["Si", -8.09, 8.98, 11.06], ["Si", -12.78, -0.63, 15.24], ["Si", -6.96, 9.47, 13.14], ["Si", -0.02, -5.5, 13.03], ["Si", -10.44, 0.75, 15.23], ["Si", -10.48, 3.27, 15.14], ["Si", -9.36, 1.3, 17.37], ["Si", -9.23, 6.72, 17.34], ["Si", -8.03, 4.83, 15.35], ["Si", -8.1, 7.56, 15.38], ["Si", -6.83, 5.58, 17.43], ["Si", -7.0, 11.09, 17.45], ["Si", -5.79, 8.99, 15.28], ["Si", -10.44, -0.73, 19.49], ["Si", -9.26, 5.4, 4.36], ["Si", -13.98, -1.13, 8.6], ["Si", -8.09, 0.83, 19.51], ["Si", -12.81, -0.69, 6.49], ["Si", -11.61, -2.69, 8.63], ["Si", -11.59, 2.87, 8.67], ["Si", -10.51, 0.79, 6.49], ["Si", -10.44, 3.51, 6.52], ["Si", -9.29, 1.38, 8.74], ["Si", -9.23, 6.98, 8.78], ["Ti", -1.15, -6.16, 10.87], ["Ti", -2.34, -8.13, 8.72], ["Ti", -1.1, 2.04, 10.98], ["Ti", -2.26, 0.02, 8.68], ["Ti", -3.44, -6.07, 15.21], ["Ti", -1.07, -2.03, 15.16], ["Ti", -2.29, -4.09, 12.99], ["Ti", -3.48, -2.07, 2.23], ["Ti", -5.77, -10.17, 6.41], ["Ti", 2.36, 4.13, 13.13], ["Ti", -1.09, -1.99, 6.51], ["Ti", -2.33, -4.06, 4.36], ["Ti", -3.48, 6.19, 10.86], ["Ti", -5.81, -1.96, 15.16], ["Ti", -7.02, -4.06, 13.0], ["Ti", -3.44, 2.04, 15.26], ["Ti", -4.63, 0.03, 13.02], ["Ti", -2.28, 4.11, 13.14], ["Ti", -8.12, -6.12, 6.35], ["Ti", -3.36, 2.13, 6.57], ["Ti", -4.69, 0.04, 4.38], ["Ti", -3.45, -2.0, 10.83], ["Ti", -4.66, -4.06, 8.62], ["Ti", -10.47, -1.99, 15.2], ["Ti", -8.12, 2.11, 15.25], ["Ti", -6.95, 4.15, 13.14], ["Ti", -8.07, -2.05, 19.5], ["Ti", -4.63, 8.19, 13.06], ["Ti", -10.48, -2.02, 6.46], ["Ti", -4.61, 4.19, 17.4], ["Ti", -6.97, 4.11, 4.31], ["Ti", -8.18, -2.01, 10.82], ["Ti", -9.34, -3.98, 8.66], ["Ti", -5.79, 2.07, 10.9], ["Ti", -6.96, 0.07, 8.68], ["Ti", -11.61, 4.18, 13.0], ["Ti", -8.14, 10.27, 15.32], ["Ti", -9.26, 8.16, 13.17], ["Ti", -10.42, 2.11, 19.55], ["Ti", -11.63, 0.03, 17.4], ["Ti", -12.77, 2.14, 6.47], ["Ti", -10.39, 6.33, 6.51], ["Ti", -10.43, 2.17, 10.88], ["Ti", -11.64, 0.15, 8.63], ["Ti", -9.19, 4.26, 8.67], ["Pd", 0.06, 4.08, 8.97], ["Pd", 0.07, -0.02, 13.09], ["Pd", -3.11, -6.01, 6.51], ["Pd", -4.74, -8.19, 4.2], ["Pd", 1.36, 1.89, 6.79], ["Pd", -0.31, -0.04, 4.31], ["Pd", -4.35, 3.98, 8.96], ["Pd", -1.13, 6.19, 15.18], ["Pd", -4.61, -4.02, 17.22], ["Pd", -5.83, -1.91, 6.53], ["Pd", -7.22, -4.06, 4.21], ["Pd", -5.83, -5.81, 10.74], ["Pd", -7.29, -8.29, 8.5], ["Pd", -11.72, -3.83, 13.22], ["Pd", -9.3, 0.09, 12.98], ["Pd", -5.56, 6.22, 15.21], ["Pd", -6.91, 0.03, 17.4], ["Pd", -8.08, 2.08, 6.72], ["Pd", -10.16, -6.24, 10.56], ["Pd", 1.01, -2.05, 10.8], ["Pd", -9.43, 4.02, 17.35], ["Pd", -7.01, 8.51, 17.58], ["Pd", -12.64, -1.71, 10.67], ["Pd", -13.97, -4.12, 8.42], ["Pd", -8.04, 6.08, 10.97]]}, "run_times": ["relaxations with the learned potential PET-MAD, and not DFT, 4 runs (210 atoms): 32 to 57 s each on 4 vCPUs (Intel Xeon).", "PBEsol test for moments, in VASP, 3 runs (210 atoms): 1,667 to 2,107 s each on 32 vCPUs (AMD EPYC, Intel Xeon).", "PBEsol relaxation, in VASP, 6 runs (210 atoms): 601 to 5,198 s each on 32 vCPUs (AMD EPYC, Intel Xeon).", "r²SCAN single point with optical matrix elements, in VASP, 6 runs (210 atoms): 2,737 to 3,805 s each on 32 vCPUs (AMD EPYC, Intel Xeon).", "PBEsol single point with optical matrix elements, in VASP, 6 runs (210 atoms): 1,238 to 2,320 s each on 32 vCPUs (AMD EPYC, Intel Xeon).", "LDA single point with optical matrix elements, in VASP, 6 runs (210 atoms): 875 to 2,862 s each on 32 vCPUs (AMD EPYC, Intel Xeon)."]}